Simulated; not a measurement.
{"formula": "Ca3Cr2Ti3O12", "space_group": "Ia-3d", "property": "orbital make-up of the electronic states", "method": {"name": "r²SCAN+U (U = 1 eV on Cr and 1.4 eV on Ti), with Löwdin's projections of the states", "program": "our DFT code", "known_error": "In our tests on eleven compounds of Cr to Ni, VASP's U, which acts on other orbitals than our DFT code's, gave the d states 1 to 9 points more of the valence edge, in one made the lowest empty state another band's, and moved the d states' centre up by up to 0.4 eV and the anion's p down by up to 0.6 in the five where those were compared, while another choice of orbitals often changes a share by 10 to 60% of itself."}, "notes": ["Our DFT code projects the states on free atoms' orbitals, made orthogonal by Löwdin's method, and our own script averages over energy, so counts and shares are approximate.", "A shell's centre is the mean energy of the middle 80% of its filled states, over all its element's atoms, and its marks are the means around their 10% and 90% points. Its count includes its share of the bonds, so a formally empty shell has one too.", "What a shell has below the lowest energy that is counted, as in the 2s bands of N, O and F, is left out, so its count can be short.", "Energies are from the valence-band top, and states are counted down to −12 eV. A shell may have gaps between its marks, so its centre is a mean and needn't be a level. Weight in a distant band can pull a mark far out, and the centre too.", "The U lowers the filled states of the shell that it acts on and raises the empty ones, so these figures depend on its size.", "The shares of the highest filled and the lowest empty state are means over any states that are degenerate with them. Those within 0.3 eV can differ, since a flatter band nearby can outweigh that state.", "The rest of the states lies in shells that aren't named, such as most elements' outer s, or in no orbital, as between the atoms. Most metals' empty p shells aren't projected on, so their neighbours' counts and shares take in part of that weight.", "The empty d shell of Ca is projected on for the shares, and not for the counts.", "The d shell of Ca is wide enough to take in part of the neighbours' states, so its weight in the filled states can be too high.", "The remaining notes are on the crystal's structure and ground state.", "In our tests on oxides, the gap in r²SCAN with a U missed measured ones by 0.5 eV on average, and was about as often too wide as too narrow.", "r²SCAN+U can choose the wrong magnetic order, or give one to a crystal that really has none."], "caution": "The crystal's structure or ground state is in some doubt; see the notes after the results.", "values": {"filled_shells": {"Cr 3d": {"electrons_per_atom": 4.0, "centre_eV": -2.02, "lower_mark_eV": -4.4, "upper_mark_eV": -0.1}, "Ti 3d": {"electrons_per_atom": 2.0, "centre_eV": -3.44, "lower_mark_eV": -4.5, "upper_mark_eV": -1.8}, "O 2p": {"electrons_per_atom": 5.0, "centre_eV": -2.9, "lower_mark_eV": -4.4, "upper_mark_eV": -1.5}}, "shares_within_0.3_eV_of_the_valence_band_top_percent": {"Cr 3d": 62, "O 2p": 30, "Ti 3d": 3, "Ca 3d": 1, "the rest": 3}, "shares_within_0.3_eV_of_the_conduction_band_bottom_percent": {"Cr 3d": 41, "Ti 3d": 40, "O 2p": 9, "Ca 3d": 2, "the rest": 8}, "shares_of_the_highest_filled_state_percent": {"Cr 3d": 57, "O 2p": 37, "Ti 3d": 2, "Ca 3d": 1, "the rest": 3}, "shares_of_the_lowest_empty_state_percent": {"Ti 3d": 45, "Cr 3d": 40, "O 2p": 7, "Ca 3d": 2, "the rest": 7}, "other_spins_edge_below_the_valence_band_top_eV": 0.04, "other_spins_edge_above_the_conduction_band_bottom_eV": 0.04, "top_and_bottom_have_opposite_spins": false}, "structure": {"cell": {"a": 12.458}, "sites": [["Ca", "24c", 0.125, 0, 0.25], ["Cr", "16a", 0, 0, 0], ["Ti", "24d", 0.375, 0, 0.25], ["O", "96h", 0.0319, 0.0501, 0.649]], "relaxed_in": "r²SCAN+U (U = 1 eV on Cr and 1.4 eV on Ti)", "starting_structure": "a calculated one from the Materials Project"}, "ground_state": {"method": "r²SCAN+U", "program": "our DFT code", "energy_above_hull_meV_per_atom": 21, "magnetic_order": "ferrimagnetic", "kind_of_order_is_decided_in_this_method": false}, "notes_on_the_results": {"notes": ["The remaining notes are on the crystal's structure and ground state.", "The magnetic order is undecided, since the lowest states are too close to rank with confidence.", "The gap depends on the order: in r²SCAN+U and on the same k-points, another state, with opposed spins and no net moment, has a gap that is 0.22 eV wider."]}, "run_times": {"this_property": ["Our DFT code, r²SCAN+U single point with density of states, 2 runs (80 atoms, 3×3×3 k-mesh, 7×7×7 k-mesh for the density of states, spin-polarised): 24 to 58 min each on 16 vCPUs.", "Of these, the runs added for the analysis of the shells (methods run: r²SCAN+U) used 15 vCPU-hours.", "Of these, the runs added for the analysis of the band edges (methods run: r²SCAN+U) used 6.3 vCPU-hours.", "A calculation may also rest on runs that weren't added for it."]}}